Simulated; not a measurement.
{"formula": "CsCuCdF6", "space_group": "Imma", "property": "refractive index and optical absorption", "method": {"name": "r²SCAN by independent particles, moved to HSE06's gap, without excitons, local fields, phonons or spin–orbit coupling", "program": "dft", "known_error": "We have no test on magnets, and in our tests on 54 other crystals with direct gaps over 1.2 eV, it missed the refractive index measured below the gap by 3% on average."}, "notes": ["The onsets share the error of HSE06's gap. In our tests on 44 magnetic insulators of 3d metals, HSE06 missed the measured gap, mostly an edge of absorption, by 0.7 eV on average, and was usually too wide.", "Coordinates of k are in the reciprocal axes of the conventional cell.", "The remaining notes are on the crystal's structure and ground state.", "r²SCAN can choose the wrong magnetic order, or give one to a crystal that really has none."], "caution": "Some of these results are doubtful; see the notes after them.", "values": {"refractive_index_at_long_wavelengths": 1.65, "electronic_permittivity": 2.73, "refractive_index_at_589_nm": 1.71, "refractive_index_at_589_nm_by_polarisation": {"along a": 1.8, "along b": 1.66, "along c": 1.68}, "birefringence_at_long_wavelengths": 0.099, "birefringence_at_589_nm": 0.141, "abbe_number": 13, "onset_of_direct_absorption_at_1_per_μm_eV": 3.36, "onset_above_band_gap_eV": 0.26, "onset_of_direct_absorption_at_10_per_μm_eV": 3.68, "direct_absorption_at_589_nm_per_μm": 0, "efficiency_of_an_ideal_solar_cell_0.5_μm_thick_by_direct_absorption_percent": 2.0}, "structure": {"cell": {"a": 7.484, "b": 7.66, "c": 10.278}, "sites": [["Cs", "4e", 0, 0.25, 0.6037], ["Cu", "4c", 0.25, 0.25, 0.25], ["Cd", "4a", 0, 0, 0], ["F", "4e", 0, 0.25, 0.2606], ["F", "4e", 0, 0.25, 0.9001], ["F", "16j", 0.2405, 0.0769, 0.1208]], "relaxed_in": "r²SCAN", "starting_structure": "a calculated one from the Alexandria database"}, "ground_state": {"method": "r²SCAN", "program": "dft", "energy_above_hull_meV_per_atom": 0, "magnetic_order": "antiferromagnetic"}, "notes_on_the_results": {"notes": ["Every transition is moved up by 1.82 eV, which makes the least direct gap 3.12 eV, as in HSE06. That is also its band gap, to within 0.02 eV.", "The transition across r²SCAN's least direct gap, at the zone-boundary point k = (0.5, 0, 0.5), is forbidden or nearly so: its Kane energy 2|p|²/m is under 0.01 eV. The first transition at that point whose mean Kane energy is 1 eV or more lies 0.94 eV higher.", "The polarisations' onsets lie close together: their spread, from where one reaches 1 per μm to where all do, is 0.08 eV.", "Up to 10 eV, the mean ε₂, smoothed by 0.1 eV, has peaks of 4.4 at 4.1 eV, 1.7 at 5.1 eV, 0.93 at 6.3 eV and 0.98 at 9.3 eV.", "Sunlight (AM1.5G) offers 1.3 mA/cm² above the band gap of 3.10 eV, of which a film 500 nm thick on a mirror, with no reflection at its front, absorbs 0.8. With only the radiative loss of a perfect absorber with that gap, a film's efficiency would be 2.0%. That is as uncertain as the absorption near the edge.", "The shift exceeds the gap that it corrects, so the strength of the absorption near the edge is uncertain. Where that absorption is strong, the index is uncertain too, even at long wavelengths. In a magnet one shift for all transitions is crude, and those within an ion's own shell, which colour many such crystals, are missing.", "The remaining notes are on the crystal's structure and ground state.", "Without a U, the gap in r²SCAN of a compound with moments on an open d shell can be several times too narrow."]}, "run_times": {"this_property": ["HSE06 single point with band energies (18 atoms, 3×3×3 k-mesh, bands at 6 k-points, spin-polarised): 59 s on 16 vCPUs (Intel Xeon).", "r²SCAN single point with independent-particle optics (18 atoms, 5×5×5 k-mesh, 151 bands, k·p interpolation between the k-points, spin-polarised): 83 s on 16 vCPUs (Intel Xeon).", "r²SCAN single point with independent-particle optics (18 atoms, 5×5×5 k-mesh, 1 k-point for the optics, 25 empty bands, spin-polarised): 45 s on 16 vCPUs (Intel Xeon).", "Together these used 50 vCPU-minutes."]}}